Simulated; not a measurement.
{"formula": "Cu2MgO4", "space_group": "Cmcm", "property": "magnetic ground state among collinear orders", "method": {"name": "r²SCAN", "program": "dft", "known_error": "On insulators without a U in our tests, it told rightly whether a magnet has a net moment or is an antiferromagnet in 124 of 135, missed measured ordered moments by 0.4 μB on average, and gave an order to 9 of 22 that really have none. Its competing phases and elements may have used any of our builds. Put on one zero, their energies agreed within 0.13 meV per atom in nine of ten, but about one magnetic run in fifty ended in another state."}, "notes": ["The moments are spins alone, and a site's is that within a sphere whose radius is about 0.4 of its atom's shortest bond.", "A label such as O3 counts that element's sites, in the structure's order."], "caution": "Some of these results are doubtful; see the notes after them.", "structure": {"cell": {"a": 2.868, "b": 9.418, "c": 9.474}, "sites": [["Cu", "8f", 0, 0.3665, 0.0708], ["Mg", "4c", 0, 0.1084, 0.25], ["O", "4a", 0, 0, 0], ["O", "4c", 0, 0.46, 0.25], ["O", "8f", 0, 0.2742, 0.6141]], "relaxed_in": "r²SCAN", "starting_structure": "a calculated one from the Materials Project"}, "values": {"magnetic_order": "antiferromagnetic", "kind_of_order_is_decided_in_this_method": true, "net_moment_μB_per_formula_unit": 0.0, "site_moments_μB": {"Cu": [0.87, -0.87], "O3": [0.42, -0.42]}, "list_of_orders": [{"order": "the ground state's order (spins opposed in all of the Cu–Cu pairs at 2.85 Å, none at 2.87 Å, none at 2.94 Å, all at 3.40 Å and all at 4.04 Å)", "energy_meV_per_magnetic_atom": -197}, {"order": "spins opposed in all of the Cu–Cu pairs at 2.85 Å, none at 2.87 Å, none at 2.94 Å, none at 3.40 Å and all at 4.04 Å", "energy_meV_per_magnetic_atom": -186}, {"order": "spins opposed in all of the Cu–Cu pairs at 2.85 Å, none at 2.87 Å, all at 2.94 Å, all at 3.40 Å and all at 4.04 Å", "energy_meV_per_magnetic_atom": -171}, {"order": "spins opposed in all of the Cu–Cu pairs at 2.85 Å, none at 2.87 Å, all at 2.94 Å, none at 3.40 Å and all at 4.04 Å", "energy_meV_per_magnetic_atom": -153}, {"order": "parallel spins", "energy_meV_per_magnetic_atom": 0}]}, "ground_state": {"method": "r²SCAN", "program": "dft", "energy_above_hull_meV_per_atom": 74}, "notes_on_the_results": {"notes": ["By their coarse meshes of k-points, the list's energies can be several meV off.", "Another structure of this formula, one from the Materials Project in space group I4_1/a, lies 63 meV per atom below the crystal.", "Spins are opposed in all of the Cu–Cu pairs at 2.85 Å and in none at 2.87 Å. The pairs that O bridges at over 140° are Cu–O–Cu at 4.04 Å (180°), all opposed.", "This is the lowest state found from 25 collinear starts. The list's distances and energies, per Cu, are from rougher runs with fewer k-points, on one structure close to the final one. With the two compared states relaxed and with the full k-points, this state lies 145 meV per Cu below parallel spins. The list leaves out further states, from −144 up.", "Without a U, the gap in r²SCAN of a compound with moments on an open d shell can be several times too narrow."]}}